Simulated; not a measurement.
{"formula": "KLuBeS3", "space_group": "Cmcm", "property": "electric field gradients and quadrupole couplings", "method": {"name": "r²SCAN", "program": "dft", "known_error": "In our tests on 74 crystals, 83 quadrupole couplings of various elements lay typically 10% from the measured ones, and within 25% four times in five, though small ones can be far off."}, "notes": ["The gradients are for atoms at rest. Vzz is the tensor's principal value of largest size. A coupling is the size of eQVzz/h, for the isotope's tabulated quadrupole moment Q (Stone, IAEA, INDC(NDS)-0833, 2021). A site's number counts its element's sites in the structure's order.", "Spin–orbit coupling is left out, which can move the gradients at and beside Lu. In our tests it moved some heavy elements' by next to nothing, and Bi's in Bi₂Se₃ by over half.", "The remaining notes are on the crystal's structure and ground state.", "The gap in r²SCAN is typically 20 to 30% too narrow, by our tests."], "values": {"sites": {"K": {"Vzz_1e21_V_per_m2": -0.84, "asymmetry": 0.22, "Vzz_axis": "along b", "isotope": "39K", "quadrupole_coupling_size_MHz": 1.23, "highest_NQR_line_MHz": 0.618}, "Lu": {"Vzz_1e21_V_per_m2": 11.8, "asymmetry": 0.09, "isotope": "175Lu", "quadrupole_coupling_size_MHz": 993, "highest_NQR_line_MHz": 213}, "Be": {"Vzz_1e21_V_per_m2": -0.41, "asymmetry": 0.46, "isotope": "9Be", "quadrupole_coupling_size_MHz": 0.525, "highest_NQR_line_MHz": 0.272}, "S1": {"Vzz_1e21_V_per_m2": 5.16, "asymmetry": 0.16, "isotope": "33S", "quadrupole_coupling_size_MHz": 8.65, "highest_NQR_line_MHz": 4.34}, "S2": {"Vzz_1e21_V_per_m2": 4.46, "asymmetry": 0.16, "isotope": "33S", "quadrupole_coupling_size_MHz": 7.48, "highest_NQR_line_MHz": 3.76}}}, "structure": {"cell": {"a": 3.797, "b": 14.034, "c": 10.196}, "sites": [["K", "4c", 0, 0.2586, 0.25], ["Lu", "4a", 0, 0, 0], ["Be", "4c", 0, 0.5397, 0.25], ["S", "4c", 0, 0.9461, 0.25], ["S", "8f", 0, 0.3808, 0.5777]], "relaxed_in": "r²SCAN", "starting_structure": "a calculated one from the Open Quantum Materials Database"}, "ground_state": {"method": "r²SCAN", "program": "dft", "energy_above_hull_meV_per_atom": 43, "magnetic_order": "none"}, "run_times": {"this_property": ["r²SCAN single point with electric field gradients (12 atoms, 144 k-points): 25 s on 4 vCPUs (Intel Xeon)."]}}